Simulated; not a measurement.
{"film": "Mo2N", "face": "β-Mo₂N(001)", "precursor": "MoI4", "co_reactants": ["H2", "NH3"], "about": "A calculated cycle of thermal atomic layer deposition (ALD), in growth on one face of the film itself, so it says nothing of nucleation on another material. Its values are calculated, and use a measurement only where they say so. The precursor and the process may never have been tried, and volatility wasn't calculated. * marks an adsorbed species, (g) a gas and (s) a solid. Formulas show which atoms are joined, and no multiple bonds.", "caveat": "In rev-vdW-DF2's tests of this slab with Cl, CO and an adatom, a finer k-mesh than the energies' moved an energy of adsorption by up to 0.03 eV (1.3%), a wider cell (where the site was the same) by 0.01 eV (0.4%), and more held layers by 0.01 eV (0.6%), where the percentages are of those energies' mean size. In rev-vdW-DF2 3.5% of the bulk crystal's phonon modes are imaginary, down to 125i cm⁻¹, so it may distort, though this slab didn't. By that functional's static energies this ending would take up more N wherever the film is stable, so a lone fragment here binds to a face that would probably be partly covered. Vibrations are taken on a rigid slab, so by the reduced mass the stretch of a bond to one of its N, other than H's, can be a quarter or more too low. The film is taken to be this form of the crystal, though it may grow in another, or be amorphous.", "series": ["Thermal ALD on β-Mo₂N(001) with H2 and then NH3, in which the metal's precursor changes", "Thermal ALD on β-Mo₂N(001) from MoI4, in which the co-reactant changes", "Thermal ALD from MoI4 and H2 and then NH3, in which the film or its face changes"], "conditions": "MoI4 at 10 Pa for 2 s, then H2 at 100 Pa for 10 s, then NH3 at 100 Pa for 10 s, each followed by 5 s in vacuum.", "method": {"slab": "The slab was cut from the crystal at rev-vdW-DF2's lattice (a = 4.244, c = 7.987 Å), and is 10.3 Å thick, with its lowest 67% of atoms held and Mo and N outermost. In rev-vdW-DF2 it had the lowest surface energy of 12 endings with the film's own formula, of 8 low-index faces that aren't polar, each in its smallest cell.", "dft": "Plane-wave PAW DFT in our DFT code. Each adsorbed fragment and each step was calculated alone on a slab about 11 to 14 Å wide. Learned potentials proposed poses and paths, and rev-vdW-DF2 gave the structures and the adsorbates' harmonic vibrations. r²SCAN+rVV10, optB88-vdW and RPBE are single points on those. optB88-vdW is close kin to rev-vdW-DF2, so their agreement shows little. RPBE has no dispersion, and can leave a molecule unbound on those structures, which acts as a false barrier to its landing, so its kinetics means little for bulky precursors.", "network": "The steps were listed by rule: the loss of each ligand, the scissions of small fragments, chosen transfers of H and of ligands, and the ways to volatile products. A step outside that list may be faster. A metal complex or silane that any of our cycles doses is taken only in the pose in which it lands, even where a step makes it on the face. Some have a form that is lower by 0.2 to about 2 eV, so such a step can be far too slow. On a nitride the metal can also take one NH3, or a fragment of it, which may have fewer H as ligands leave. It keeps that while its other ligands leave in one assumed order. The metal and its N then join a nitride as at a kink, bare or with one adsorbed O, or in the further run with one halogen, and nitrides can grow in every run. No N bridges two adsorbed metal atoms, and the slab's own N can be bonded to, but leaves only by way of the solid. An amine or a hydrazine gives the metal N only by breaking on the face. For crowding, species with only N, H and the metal count as a co-reactant's, whichever reactant brought their N.", "rates": "Harmonic transition-state theory, on the adsorbates' own modes less a saddle's lowest, with those under 50 cm⁻¹ raised to that, and ideal gases with their full entropy. There's no tunnelling, and equivalent paths count once. Diffusion and a molecule's landing in its adsorbed state are assumed to have no barrier. An atom joins or leaves a solid, with no barrier, as a bare adatom. On a flat face a lone one usually lies well above the solid, so the last ligand may leave more easily at a real step or island. A metal atom can also do so with one of the face's O, as at a kink, and in a further run with one halogen. Either can give etching, which may or may not be real. Where DFT's layers of a compound film's own elements, or of Al or Zn, gather into islands, atoms also pass straight between those and the solids, which can speed etching as well as growth, though a step's values are a lone adatom's. Other atoms first have to leave theirs.", "simulation": "Our own mean-field rate equations, with 15 sites a nm² and nothing fitted to measurements, ran from the clean face for up to 100 cycles. Residues can go on building up for thousands, so even a growth that isn't marked as still changing may later fall, or stop. By-products never return, one with a metal, Si or B but no C or H leaves no faster than its vapour pressure in that functional allows (where it isn't also a reactant, and the calculated solids and 100 Pa of O2 can make it up; RPBE's is often many powers of ten above the others', and can give false etching), and the face keeps its structure. In a cycle, residues stay on top and block the face, and a solid that their chemical potentials favour is only noted. The precursor was also run by itself, on the steps that all its cycles on this face share, and once more with its metal's carbides, nitrides, oxides and phosphides free to grow and one atomic layer of the film within reach. Any carbon of its own can also become graphite, with no barrier, in a third such run, and in no other. In those three its own O, and its N except on a nitride, are crowded as its other fragments are. No other solid has a surface of its own, so the model can miss the growth of an oxide that ends a real window. The cycles ended sooner only where they repeated exactly, or were very slow to integrate. Any others are marked as still changing if their deposit varied by over 5% plus 0.005 atoms a nm² in the last 30, unless they swing. A swing's mean can depend on the time steps. The metal and each calculated compound of the film's two elements can grow, with no barrier to nucleation or to mixing, though a bare metal atom reaches a compound only through its pure solid, and one atomic layer of the earlier film can react in each cycle, or in the whole of a reactant's run by itself. Many windows rest on that depth. Bare foreign adatoms that are under 1e-20 a site name no solid, unless the face also holds islands of them, or bare carbon chains.", "crowding": "A fragment's binding weakens as in DFT's layers of it, or of one with the same two or more atoms other than H, and steeply beyond the densest, which a small cell can make too sharp for a large ligand. Any other, and NH3, is raised by the layer's spreading pressure times its van der Waals footprint, and if it's volatile by at most its binding. Any attraction in DFT's layers is left out, unless single atoms gather into islands. A gas with a calculated vapour pressure counts as volatile above 1e-4 Pa, a sharp switch that can itself start or stop the growth. Only this cycle's own layers lend their curves, so another cycle on this face may crowd the same fragment differently. A molecule that may lie on top of the layer takes almost no room, so one that evaporates slowly can pile up past a layer. A metal complex's saddle is raised as its reactants are, and any other by the mean of its two sides. There are no hydrogen bonds between unlike species, so NH3 and H2O are hindered too much. In 5678 of our rev-vdW-DF2 calculations of a fragment or a saddle in a layer of another, made after this rule was chosen, the mean rise was 0.52 eV, and 0.80 eV by this rule, whose mean error was 0.50 eV (77% of the rises' mean size). 40% of those layers were of O, CO, Cl or F, and 75% on pure metals. A full layer can jam, since a step's products need their whole size in it, which can give a false lack of growth. Growth can be very sensitive to those sizes: making one residue 7% smaller cut one cycle's a hundredfold, and giving fragments that differ only in H their own sizes, in place of one, moved some onsets by over 200 K, in several functionals alike. The model also assumes that H crowds only H, that bare metal atoms crowd only each other, that a co-reactant's own O, N, halogen, Si, B, Al or Zn species crowd only each other (but for O beside a halide or oxide precursor), and that all the rest crowd each other. In DFT's layers those groups do crowd each other. The assumption stands in for a real layer's defects and for reactions on top of it, so the groups' amounts can add up to more than a real face holds. One further run has a single group."}, "checks_against_measurements": ["This model missed our pass mark against published processes (70% of each outcome right, and temperatures within 50 K, better than guessing their median and 75% in order). So did an earlier version, whose cases guided its changes. It ran at its own doses, on flat faces, and is fitted to no case, but wasn't built blind to any. Growth counted, self-limited or not, at any temperature that the paper tried, unless one foreign solid stayed favoured. The figures are rev-vdW-DF2's. Its new cases are too few for a pass. Of 6 processes that grew the metal, it grew it in 3, but all of those are just old cases with one more dose. In 6 that grew an oxide or a nitride, it grew no metal, but nothing else either. For 7 precursors, its temperatures of decomposition were a mean 219 K from the published ones (42% of the absolute temperature; +162 K with its sign), or 120 K (23%; +40 K) if their carbon can become graphite, against 85 K for guessing their median. Many of the published ones are only upper bounds, and one is disputed. On the old cases, which are no test of the changes, it grew the metal in 19 of the 24 that did (RPBE in 4, and rev-vdW-DF2 in 2 if every adsorbate crowds every other), and wrongly in 3 of the 11 that didn't. It was off by 78 K (16%; +58 K) in 18 lowest reported temperatures of growth, against 47 K for guessing, and by 267 K (50%; +255 K) in 8 of decomposition, or 126 K (24%; +37 K) with graphite, against 86 K. Temperatures outside 50 to 650 °C count as those ends, and without graphite 9 of the 15 precursors didn't decompose below 650 °C. Most of the processes that grew the metal burn the ligands of Ru, Rh or Ir, and none confirms the model's growth from a chloride, or of a silicide or an aluminide.", "The model also missed our pass mark on published processes for Co, Cu, Ni, Pt, W and four nitrides, with no silicide or aluminide among them. They were listed beforehand, but the model was then changed after runs on closely related cycles, and a few weren't calculated. In rev-vdW-DF2 it grew the metal in 13 of 15 that did (7 if every adsorbate crowds every other, and 4 in RPBE), though two of those were only a Cu precursor's own decomposition. The count stayed at 13 until more of nitrogen's steps were added, which made it 14, but that came after these results had been seen, so the gain is no test. It grew the metal in just 2 of 12 more that had been set aside as poorer tests. It grew a conducting nitride in 2 of 10 that did, and only from 450 °C. Of 28 that gave an oxide, another nitride or nothing, it wrongly grew the conductor in 11 (4 with that crowding), and nothing in 14. With O₂ or O₃ as the only co-reactant, all 12 processes of Co, Cu, Ni and W really gave oxides, but it gave the metal in 7. It was off by a mean 122 K (23% of the absolute temperature; +89 K with its sign) in 11 lowest reported temperatures of growth, most of all on the nitrides, against 79 K for guessing their median. In 11 temperatures of decomposition, many only bounds and none on Cu or Ni, it was off by 264 K (51%; +264 K), or 135 K (26%; +84 K) with graphite, against 66 K. Those figures count as 650 °C the 2 that didn't grow below that, and the 7 that didn't decompose (1 with graphite).", "Against the tabulated enthalpies of 26 whole reactions of 12 precursors (halides, carbonyls and RuO₄), for each molecule of precursor, the mean absolute error was 1.57 eV (47% of the mean size) in rev-vdW-DF2, 1.59 (47%) in r²SCAN+rVV10, 1.94 (57%) in optB88-vdW and 1.76 (52%) in RPBE. Every one was too far uphill in every method, so the methods' spread doesn't show this error. VASP repeated three of them in all but RPBE, and was a further 0.05 to 0.36 eV uphill (2% to 13% of the error). In rev-vdW-DF2, 93 differences between them of over 0.3 eV (5.1 on average) were 15% off, and 95% had the right sign. So rev-vdW-DF2 missed our pass mark (0.5 eV and 15%). For 3 that burn two precursors' ligands, the mean absolute error was 5.53 eV (8.9% of the mean size) in rev-vdW-DF2, 4.46 (7.1%) in r²SCAN+rVV10, 5.67 (9.1%) in optB88-vdW and 4.88 (7.8%) in RPBE. So rev-vdW-DF2 missed our pass mark (the same).", "Against 15 barriers of small molecules on Ru, Rh, Ir and NiAl, derived from measurements (three are those of functionals that match molecular beams, one of them RPBE), the mean absolute error was 0.41 eV (46% of the mean size) in rev-vdW-DF2, 0.50 (55%) in r²SCAN+rVV10, 0.35 (39%) in optB88-vdW and 0.16 (18%) in RPBE. On average rev-vdW-DF2 put the 7 from the gas 0.56 eV (77%) too low, the 5 splittings on the surface 0.29 eV (31%) too low and the 3 recombinations 0.28 eV (22%) too high. In rev-vdW-DF2, 29 differences between them of over 0.2 eV (0.87 on average) were 58% off, and 86% had the right sign. So rev-vdW-DF2 missed our pass mark (0.2 eV and 25%, with differences under 50% off and 85% right in sign). RPBE met it. Trends between faces are barely tested. No measured case had a halogen, a precursor or a large ligand, or was on Mo or a silicide.", "Against 9 binding energies of H, O and small molecules on Ru, Rh and Ir, derived from measurements, the mean absolute error was 0.33 eV (29% of the mean size) in rev-vdW-DF2, 0.49 (43%) in r²SCAN+rVV10, 0.33 (29%) in optB88-vdW and 0.29 (25%) in RPBE. In rev-vdW-DF2, all of them were too strong. RPBE's error is mostly that of NH₃ and two alkanes, which it binds too weakly or not at all. In rev-vdW-DF2, 7 differences between them of over 0.2 eV (0.61 on average) were 25% off, and 100% had the right sign. So rev-vdW-DF2 missed our pass mark (0.2 eV and 25%, with differences under 50% off and 85% right in sign). Trends between faces are barely tested. No measured case had a halogen, a precursor or a large ligand, or was on Mo or a compound."], "this_network": {"fragments": 51, "steps": {"with a saddle": 70, "with no saddle on their lowest proposed path": 7, "with an estimated top": 24, "dropped, since a fragment of theirs falls apart by itself": 2, "left out for want of a value": 10}, "layers": 7, "left_out_such_as": ["Mo(NH2)I4* + H* → Mo(NH2)I3* + HI*", "Mo(NH)I4* → Mo(HI)NI3*", "Mo(NH)I4* → MoI4* + NH*", "Mo(NH)I4* + H* → Mo(NH)I3* + HI*", "Mo(NH2)I3* → Mo(HI)(NH)I2*", "Mo(NH2)I3* + H* → Mo(NH2)I2* + HI*"]}, "how_steps_are_given": "Each functional's list is the reaction energy and the barrier (electronic, in eV), and log10 of the rate constant per second at 200, 300 and 400 °C. All are for the bare face, and count from reactants that lie apart, so crowding changes them. A rate is the constant times each reactant's coverage, and a landing's is for one site at its dose's pressure. The bonds and the prefactor are rev-vdW-DF2's, and the prefactor goes with the electronic barrier at 300 °C. The lists of fastest steps rank only scissions, chosen transfers and desorption, and not additions or most other reverse steps, which may be faster.", "cycle": {"simulation": "rev-vdW-DF2's at 325 °C", "outcome": "growth, off the film's composition; the deposit rises steeply with a longer dose of MoI4, to several layers", "its last cycle's balance for each Mo atom, to two figures, without traces but with side reactions, which an endless supply of gas can make huge": "MoI4(g) + NH3(g) → MoN(s) + 1.5 H2(g) + 2 I2(g)", "doubt": "For its gases to leave at 325 °C, the model's crowding has to weaken their binding: I2's by at least 3.4 eV. On a real face they may stay, or react in another way.", "route": "One closed route along that cycle's net flows, for one unit of MoN. Others run beside it, so its net reaction needn't be the balance. On balance this route takes up no H2.", "net": {"reaction": "MoI4(g) + NH3(g) → MoN(s) + 3/2 H2(g) + 2 I2(g)", "electronic energy, and free energy at 200, 300 and 400 °C with each gas at 1 bar, in eV": {"rev-vdW-DF2": [0.68, -0.24, -0.36, -0.48], "r²SCAN+rVV10": [1.37, 0.45, 0.33, 0.21], "optB88-vdW": [0.81, -0.11, -0.23, -0.35], "RPBE": [1.64, 0.72, 0.6, 0.48]}, "agreement": "The functionals disagree on the sign at 300 °C, where they differ by up to 0.96 eV, or 253% of its mean size."}, "doses": [{"dose": "MoI4", "sum": "MoI4(g) + 1/2 N* → 1/2 Mo2N(s) + 2 I2(g)", "steps": [{"step": "MoI4(g) → MoI2* + 2 I*", "note": "No minimum was found for MoI4*, whose pieces stand for it.", "rev-vdW-DF2": [-7.53, 0.0, 3.5, 3.5, 3.4], "r²SCAN+rVV10": [-7.86, 0.0, 3.5, 3.5, 3.4], "optB88-vdW": [-7.4, 0.0, 3.5, 3.5, 3.4], "RPBE": [-4.87, 0.0, 3.5, 3.5, 3.4]}, {"step": "MoI2* + I* → MoI3*", "rev-vdW-DF2": [0.95, 1.39, -2.4, 0.2, 2.0], "r²SCAN+rVV10": [0.99, 1.19, -0.3, 1.9, 3.5], "optB88-vdW": [0.93, 1.25, -0.9, 1.4, 3.0], "RPBE": [0.99, 1.12, 0.4, 2.5, 4.0], "bonds_at_the_saddle": "Mo–I 2.79 Å", "log10_prefactor": 12.4}, {"step": "MoI3* + N* → MoNI3*", "note": "Its top isn't a converged saddle, but is held where a learned potential's was.", "rev-vdW-DF2": [-0.56, 0.52, 6.7, 7.7, 8.3], "r²SCAN+rVV10": [-0.62, 0.47, 7.2, 8.1, 8.7], "optB88-vdW": [-0.58, 0.51, 6.8, 7.7, 8.4], "RPBE": [-0.56, 0.56, 6.3, 7.4, 8.1], "log10_prefactor": 12.2}, {"step": "MoNI3* → MoNI2* + I*", "rev-vdW-DF2": [-0.45, 0.04, 11.9, 12.0, 12.0], "r²SCAN+rVV10": [-0.48, 0.04, 11.9, 12.0, 12.0], "optB88-vdW": [-0.4, 0.04, 11.9, 12.0, 12.0], "RPBE": [-0.42, 0.05, 11.7, 11.9, 11.9], "bonds_at_the_saddle": "Mo–I 3.31 Å", "log10_prefactor": 12.3}, {"step": "MoNI2* → MoNI* + I*", "rev-vdW-DF2": [-0.56, 0.01, 12.2, 12.2, 12.2], "r²SCAN+rVV10": [-0.55, 0.02, 12.1, 12.1, 12.1], "optB88-vdW": [-0.53, 0.01, 12.1, 12.1, 12.2], "RPBE": [-0.76, 0.03, 11.9, 12.0, 12.0], "bonds_at_the_saddle": "Mo–I 3.30 Å", "log10_prefactor": 12.3}, {"step": "MoNI* → MoN* + I*", "rev-vdW-DF2": [0.11, 0.22, 10.1, 10.5, 10.8], "r²SCAN+rVV10": [0.21, 0.27, 9.5, 10.0, 10.4], "optB88-vdW": [0.13, 0.23, 10.0, 10.4, 10.7], "RPBE": [0.45, 0.45, 8.3, 9.2, 9.9], "bonds_at_the_saddle": "Mo–I 3.54 Å", "log10_prefactor": 12.4}, {"step": "MoN* → MoN(s), as at a kink, with no saddle by assumption", "reaction_energy_eV": {"rev-vdW-DF2": -1.64, "r²SCAN+rVV10": -1.71, "optB88-vdW": -1.57, "RPBE": -1.44}}, {"step": "2 MoN(s) → Mo2N(s) + N*", "times": "1/2", "reaction_energy_eV": {"rev-vdW-DF2": -0.16, "r²SCAN+rVV10": -0.08, "optB88-vdW": -0.11, "RPBE": -0.35}}, {"step": "2 I* → I2(g)", "times": "2", "note": "No minimum was found for I2*, whose pieces stand for it.", "rev-vdW-DF2": [5.41, 5.41, -41.5, -31.6, -24.7], "r²SCAN+rVV10": [5.85, 5.85, -46.2, -35.5, -28.0], "optB88-vdW": [5.37, 5.37, -41.1, -31.3, -24.4], "RPBE": [4.12, 4.12, -27.8, -20.3, -15.1], "log10_prefactor": 15.9}]}, {"dose": "NH3", "sum": "1/2 Mo2N(s) + NH3(g) → MoN(s) + 3/2 H2(g) + 1/2 N*", "steps": [{"step": "NH3(g) → NH3*", "rev-vdW-DF2": [-1.28, 0.0, 5.3, 5.2, 5.2], "r²SCAN+rVV10": [-1.35, 0.0, 5.3, 5.2, 5.2], "optB88-vdW": [-1.3, 0.0, 5.3, 5.2, 5.2], "RPBE": [-0.73, 0.0, 5.3, 5.2, 5.2]}, {"step": "NH3* → NH2* + H*", "times": "2", "rev-vdW-DF2": [-0.25, 1.12, 2.8, 4.5, 5.7], "r²SCAN+rVV10": [-0.26, 1.17, 2.3, 4.1, 5.3], "optB88-vdW": [-0.2, 1.15, 2.4, 4.2, 5.4], "RPBE": [-0.05, 1.24, 1.5, 3.4, 4.8], "bonds_at_the_saddle": "N–H 1.48 Å", "log10_prefactor": 14.3}, {"step": "2 NH2* → NH3* + NH*", "rev-vdW-DF2": [-0.03, 0.71, 6.8, 7.9, 8.6], "r²SCAN+rVV10": [0.11, 0.73, 6.6, 7.7, 8.5], "optB88-vdW": [-0.01, 0.72, 6.6, 7.8, 8.5], "RPBE": [-0.04, 0.65, 7.3, 8.3, 9.0], "bonds_at_the_saddle": "N–H 1.39 Å, N–H 1.22 Å", "log10_prefactor": 14.1}, {"step": "NH* → H* + N*", "rev-vdW-DF2": [-0.07, 1.09, 2.9, 4.7, 6.0], "r²SCAN+rVV10": [-0.04, 1.09, 2.9, 4.7, 5.9], "optB88-vdW": [-0.01, 1.12, 2.5, 4.4, 5.7], "RPBE": [0.01, 1.11, 2.6, 4.5, 5.8], "bonds_at_the_saddle": "N–H 1.45 Å", "log10_prefactor": 14.3}, {"step": "Mo2N(s) + N* → 2 MoN(s)", "times": "1/2", "reaction_energy_eV": {"rev-vdW-DF2": 0.16, "r²SCAN+rVV10": 0.08, "optB88-vdW": 0.11, "RPBE": 0.35}}, {"step": "2 H* → H2*", "times": "3/2", "rev-vdW-DF2": [0.37, 0.56, 6.6, 7.8, 8.6], "r²SCAN+rVV10": [0.29, 0.45, 7.8, 8.8, 9.4], "optB88-vdW": [0.26, 0.44, 7.8, 8.8, 9.4], "RPBE": [0.26, 0.42, 8.0, 8.9, 9.6], "bonds_at_the_saddle": "H–H 1.35 Å", "log10_prefactor": 12.7}, {"step": "H2* → H2(g)", "times": "3/2", "rev-vdW-DF2": [0.58, 0.58, 9.6, 10.5, 11.2], "r²SCAN+rVV10": [0.69, 0.69, 8.4, 9.5, 10.3], "optB88-vdW": [0.55, 0.55, 9.9, 10.7, 11.3], "RPBE": [0.33, 0.33, 12.3, 12.7, 13.0], "log10_prefactor": 15.6}]}]}, "competing_reactions": {"fastest_steps_of_each_reactant_and_ligand": {"H2*": [{"step": "H2* → 2 H*", "rev-vdW-DF2": [-0.37, 0.18, 12.2, 12.4, 12.6], "r²SCAN+rVV10": [-0.29, 0.15, 12.5, 12.7, 12.8], "optB88-vdW": [-0.26, 0.19, 12.2, 12.4, 12.6], "RPBE": [-0.26, 0.17, 12.4, 12.6, 12.7], "bonds_at_the_saddle": "H–H 1.35 Å", "log10_prefactor": 14.0}, {"step": "H2* → H2(g)", "values": "as above"}], "NH3*": [{"step": "NH3* + NH* → 2 NH2*", "rev-vdW-DF2": [0.03, 0.74, 5.2, 6.3, 7.1], "r²SCAN+rVV10": [-0.11, 0.61, 6.5, 7.4, 8.0], "optB88-vdW": [0.01, 0.73, 5.3, 6.4, 7.2], "RPBE": [0.04, 0.69, 5.6, 6.7, 7.4], "bonds_at_the_saddle": "N–H 1.39 Å, N–H 1.22 Å", "log10_prefactor": 12.8}, {"step": "NH3* + N* → NH2* + NH*", "rev-vdW-DF2": [-0.19, 0.85, 4.3, 5.6, 6.5], "r²SCAN+rVV10": [-0.21, 0.8, 4.8, 6.0, 6.9], "optB88-vdW": [-0.2, 0.87, 4.0, 5.3, 6.3], "RPBE": [-0.06, 0.88, 3.9, 5.3, 6.2], "bonds_at_the_saddle": "N–H 1.20 Å, N–H 1.45 Å", "log10_prefactor": 13.0}, {"step": "NH3* → NH3(g)", "rev-vdW-DF2": [1.28, 1.28, 2.6, 4.8, 6.3], "r²SCAN+rVV10": [1.35, 1.35, 1.9, 4.2, 5.7], "optB88-vdW": [1.3, 1.3, 2.5, 4.7, 6.2], "RPBE": [0.73, 0.73, 8.5, 9.7, 10.4], "log10_prefactor": 16.1}, {"step": "NH3* → NH2* + H*", "values": "as above"}]}, "the_precursor_alone": {"about": "One dose and purge of the precursor on the clean face at 400 °C, in rev-vdW-DF2's simulation.", "gases_given_off_less_taken_up_per_nm2": {"I2(g)": 22, "MoI4(g)": -12, "I(g)": 0.21, "MoI3(g)": 0.048}, "left_on_each_nm2": {"I*": 5.6, "N*": 5.0}, "doubt": "For its gases to leave at 400 °C, the model's crowding has to weaken their binding: I2's by at least 3.2 eV and I's by at least 1.8 eV. On a real face they may stay, or react in another way.", "one_of_its_routes": "MoI4(g) → Mo(s) + 2 I2(g)", "steps": [{"step": "MoI4(g) → MoI2* + 2 I*", "values": "as above"}, {"step": "MoI2* → MoI* + I*", "rev-vdW-DF2": [-0.14, 0.07, 11.7, 11.9, 12.0], "r²SCAN+rVV10": [-0.05, 0.11, 11.3, 11.5, 11.6], "optB88-vdW": [-0.09, 0.1, 11.4, 11.6, 11.7], "RPBE": [0.07, 0.22, 10.1, 10.5, 10.8], "bonds_at_the_saddle": "Mo–I 3.19 Å", "log10_prefactor": 12.5}, {"step": "MoI* → Mo* + I*", "rev-vdW-DF2": [-0.14, 0.15, 11.0, 11.3, 11.5], "r²SCAN+rVV10": [0.02, 0.17, 10.8, 11.1, 11.3], "optB88-vdW": [-0.1, 0.14, 11.1, 11.4, 11.5], "RPBE": [-0.03, 0.1, 11.5, 11.7, 11.8], "bonds_at_the_saddle": "Mo–I 3.20 Å", "log10_prefactor": 12.6}, {"step": "2 I* → I2(g)", "times": "2", "values": "as above"}, {"step": "Mo* → Mo(s)", "reaction_energy_eV": {"rev-vdW-DF2": -2.04, "r²SCAN+rVV10": -2.27, "optB88-vdW": -1.96, "RPBE": -2.14}}]}, "by_thermodynamics": {"about": "Each reactant's most favourable overall reaction by itself or with the film, whatever its rate, among the calculated solids and this network's gases, by rev-vdW-DF2's free energy at 300 °C.", "MoI4": {"reaction": "Mo2N(s) + MoI4(g) → 2 MoI2(s) + MoN(s)", "electronic energy, and free energy at 200, 300 and 400 °C with each gas at 1 bar, in eV": {"rev-vdW-DF2": [-2.75, -1.49, -1.24, -0.99], "r²SCAN+rVV10": [-2.75, -1.49, -1.24, -1.0], "optB88-vdW": [-2.88, -1.62, -1.37, -1.12], "RPBE": [-1.06, 0.2, 0.45, 0.7]}, "agreement": "The functionals disagree on the sign at 300 °C, where they differ by up to 1.82 eV, or 169% of its mean size."}, "H2": "none", "NH3": {"reaction": "Mo2N(s) + NH3(g) → 2 MoN(s) + 3/2 H2(g)", "electronic energy, and free energy at 200, 300 and 400 °C with each gas at 1 bar, in eV": {"rev-vdW-DF2": [-0.3, -0.66, -0.67, -0.69], "r²SCAN+rVV10": [-0.24, -0.6, -0.61, -0.63], "optB88-vdW": [-0.39, -0.75, -0.76, -0.78], "RPBE": [0.36, 0.0, -0.01, -0.03]}, "agreement": "The functionals agree on the sign at 300 °C, where they differ by up to 0.75 eV, or 146% of its mean size."}}, "decomposition_in_the_gas": {"method": "Single points in Gaussian bases in our DFT code, on PBE0-D3(BJ) structures, for the single steps that a search with the learned potential OrbMol-v2 found likeliest. Saddles have transition-state theory's rates, and bonds that break without one a ceiling, from rejoining at every collision. The rates are for 10 Pa of the vapour in 100 Pa of N2, and are forward ones alone, so less is lost where the products rejoin. Surfaces, chains and routes of several steps aren't counted, and can be far faster. Against 5 measured rates of silanes' and aluminium alkyls' eliminations at high pressure, the rates were off by a mean factor of 18.1 in ωB97M-V, 19.8 in PBE0-D3(BJ) and 86.0 in r²SCAN-D4. As free-energy barriers, in ωB97M-V, 8 differences between them of over 0.2 eV (0.68 on average) were 29% off, and 100% had the right sign. So ωB97M-V missed our pass mark (tenfold, with differences under 50% off and 85% right in sign). No transition metal's rate was checked, nor the slowing at low pressure. These rates aren't in the simulation.", "MoI4": {"fastest_at_400_°C": "MoI4 → MoI3 + I", "doubts": ["Some of these results are doubtful; see the notes after them."], "log10 of a ceiling on the calculated channels' forward rate per second at 200, 300 and 400 °C": {"ωB97M-V": [-5.8, -2.7, -0.6], "PBE0-D3(BJ)": [-8.7, -5.0, -2.5], "r²SCAN-D4": [-10.2, -6.2, -3.5], "ωB97M(2)": [-9.8, -5.8, -3.2], "CCSD(T)": [-8.4, -4.8, -2.3]}, "notes_on_the_results": {"doubts": ["ωB97M-V's energy of MoI4 → MoI3 + I is 27 kJ/mol below CCSD(T)'s 251 (both electronic), so the main value is unsure."]}}, "H2": {"fastest_at_400_°C": "H2 → 2 H", "log10 of a ceiling on the calculated channels' forward rate per second at 200, 300 and 400 °C": {"ωB97M-V": [-39.8, -31.6, -25.8], "PBE0-D3(BJ)": [-38.0, -30.1, -24.5], "r²SCAN-D4": [-39.4, -31.3, -25.6], "ωB97M(2)": [-39.8, -31.6, -25.8], "CCSD(T)": [-40.2, -31.9, -26.1]}}, "NH3": {"fastest_at_400_°C": "NH3 → NH2 + H", "log10 of a ceiling on the calculated channels' forward rate per second at 200, 300 and 400 °C": {"ωB97M-V": [-38.2, -29.6, -23.6], "PBE0-D3(BJ)": [-36.8, -28.6, -22.7], "r²SCAN-D4": [-36.3, -28.1, -22.3], "ωB97M(2)": [-38.4, -29.8, -23.8], "CCSD(T)": [-37.9, -29.4, -23.5]}}}}, "simulated_growth": {"about": "Simulated every 25 °C. Growth is the metal's atoms a nm² in the last cycle, and counts from 0.15. It's unlimited, as in chemical vapour deposition, if it's over 30 or if a dose of the precursor by itself still deposits over a quarter as much after 200 to 1,900 s of it, on the shared steps, which lack any traps or routes that this cycle's add. That deposit may then still be changing, by tenfold or more. What one reactant deposits otherwise is named at about that share, and etching is a net loss of the metal. Such rates assume an endless supply of gas. Self-limited growth needn't be saturated, since the cycle may clear the residues that stop a reactant by itself. A window is where growth is self-limited, the metal's share of the deposit is within 9 at.% of the film's, the precursor doesn't go on depositing with its residues, and no foreign solid is named. One is named only if it's favoured at the end of every dose (in unlimited growth, of the precursor's), among the elements and the incomplete set of compounds, nearly all binary, that were calculated. The face also has to hold over one atom a nm² of each of its foreign elements, even if only in whole ligands, so a solid may be favoured within a window too. Of several, the one that gains most for each of its atoms is named, though another may be more stable. Wherever growth passed those tests as self-limited, up to five cycles were also run with the precursor's dose 100 times as long, and likewise with that of any co-reactant with Al or Zn. The precursor's part of a deposit is its metal, and that co-reactant's is all the rest. Unless that part was then under 4.5 atoms a nm², or under 7.5 times the usual growth, whole runs followed with the dose 10 and 100 times as long, and one that swings gives its mean. A rise from one length to the next is steep if each usual dose's length adds over 0.15 atoms a nm², and over a quarter of the usual growth. Growth doesn't count as self-limited where that part passes 45 atoms a nm² (80 for the precursor on a metal, with a co-reactant of Si or B, or with one of Al or Zn where the precursor alone deposits under 0.15) with or after a steep rise, even if it then levels off. Where the hundredfold dose gave under 45, but over 13.5 and over 22.5 times the usual growth, a dose 1,000 times as long was run too, which counts only if its own rise is steep. All those runs start from the clean face, which a longer dose can poison sooner, so a rise can be missed. The amounts are given up to 400 °C, and not for the further runs. All four functionals put every checked deposition from a halide, a carbonyl or RuO4 too far uphill, by about half of its enthalpy's mean size, so a lack of growth, or etching, may be false even where they agree.", "doubt": "On a nitride the model has only some of the states through which a real cycle may run, and the metal has to lose its halogens and organic ligands before it joins the film. That can decide the outcome, so a lack of growth may be false. In rev-vdW-DF2 a deposit of another composition grows at 250 to 650 °C, which doesn't count as the film. At 250 °C the solids gain 1.0 N for each Mo. Any metal from the precursor by itself grows at this compound face's rates, though it would soon cover the face, so such growth may be false. MoI3 leaves as fast as its vapour pressure in the model allows at 400 to 450 °C in rev-vdW-DF2; 425 to 550 °C in r²SCAN+rVV10; 425 to 475 °C in optB88-vdW. That rate is an upper bound, and the pressure can be several powers of ten off, so any etching, onset or end of growth there is unsure. In rev-vdW-DF2 MoI4's dose is over 10,000 times its vapour pressure at 50 to 75 °C, so it would probably just condense there. The model doesn't let it, so any growth there may be false. In rev-vdW-DF2 at 350 to 400 °C a dose converts or removes nearly all of the main solid in the one layer within reach, so with a deeper reach it might go on. Near or below the simulated amounts of N*, DFT's layers rebuild the face or react, so their saturation is unsure, and a real face may go on reacting.", "rev-vdW-DF2": {"outcomes": {"50 to 225 °C": "no growth of Mo2N", "250 °C": "self-limited growth, off the film's composition", "275 to 325 °C": "growth, off the film's composition; the deposit rises steeply with a longer dose of MoI4, to several layers", "350 to 375 °C": "growth, off the film's composition; a dose converts or removes nearly all of the main solid within reach, so the amounts may depend on that assumed depth; the deposit rises steeply with a longer dose of MoI4, to several layers", "400 to 650 °C": "unlimited growth, off the film's composition; a dose converts or removes nearly all of the main solid within reach, so the amounts may depend on that assumed depth"}, "°C": [100, 150, 200, 250, 300, 350, 400], "Mo in a cycle": [0, 0, 0.032, 0.38, 2.4, 12, 35], "N in a cycle": [0, 0, 0.032, 0.38, 2.4, 12, 35], "Mo from the precursor alone": [0, 0, 0, 0.02, 0.23, 1.9, 11], "atoms a nm² in a cycle with longer doses of MoI4": {"250 °C": {"times as long": [1, 10, 100, 1000], "Mo": [0.38, 2.9, 17, 120], "N": [0.38, 2.9, 17, 120]}, "275 °C": {"times as long": [1, 10, 100, 1000], "Mo": [0.97, 8.1, 41, 370], "N": [0.97, 8.1, 41, 370]}, "300 °C": {"times as long": [1, 10, 100], "Mo": [2.4, 15, 110], "N": [2.4, 15, 110]}, "325 °C": {"times as long": [1, 10, 100], "Mo": [5.6, 32, 260], "N": [5.6, 32, 260]}, "350 °C": {"times as long": [1, 10, 100], "Mo": [12, 67, 620], "N": [12, 67, 620]}, "375 °C": {"times as long": [1, 10, 100], "Mo": [20, 140, 1300], "N": [20, 140, 1300]}}, "still_changing_in_the_last_cycle": "50 °C", "at_225_°C_where_the_cycles_give_no_growth": {"left_on_each_nm2": {"N*": 6.4, "I*": 5.3, "MoNI3*": 0.11}, "most_limiting_step": "2 I* → I2(g), in the dose and purge of MoI4. Its barrier on the bare face is 5.41 eV. Made ten times faster both ways, it raises the growth a few cycles later from 0.12 to 0.47, the most of 11 tried that pile up no residue. Over the last 20 of 200 more cycles the mean growth is 0.47 with that haste, and 0.12 without."}}, "r²SCAN+rVV10": {"outcomes": {"50 °C": "no growth of Mo2N, with solid MoI2 favoured", "75 to 275 °C": "no growth of Mo2N", "300 to 350 °C": "self-limited growth, off the film's composition", "375 to 450 °C": "growth, off the film's composition; the deposit rises steeply with a longer dose of MoI4, to several layers", "475 °C": "growth, off the film's composition; a dose converts or removes nearly all of the main solid within reach, so the amounts may depend on that assumed depth; the deposit rises steeply with a longer dose of MoI4, to several layers", "500 to 650 °C": "unlimited growth, off the film's composition; a dose converts or removes nearly all of the main solid within reach, so the amounts may depend on that assumed depth"}, "°C": [100, 150, 200, 250, 300, 350, 400], "Mo in a cycle": [0, 0, 0, 0.028, 0.22, 1.3, 5.8], "N in a cycle": [0, 0, 0, 0.028, 0.22, 1.3, 5.8], "Mo from the precursor alone": [0, 0, 0, 0, 0, 0.022, 0.18], "atoms a nm² in a cycle with longer doses of MoI4": {"325 °C": {"times as long": [1, 10, 100], "Mo": [0.53, 3.2, 10], "N": [0.53, 3.2, 10]}, "350 °C": {"times as long": [1, 10, 100], "Mo": [1.3, 5.6, 24], "N": [1.3, 5.6, 24]}, "375 °C": {"times as long": [1, 10, 100], "Mo": [3.1, 11, 55], "N": [3.1, 11, 55]}, "400 °C": {"times as long": [1, 10, 100], "Mo": [5.8, 20, 120], "N": [5.8, 20, 120]}}, "still_changing_in_the_last_cycle": "75 °C", "at_275_°C_where_the_cycles_give_no_growth": {"left_on_each_nm2": {"N*": 11, "I*": 5.6}, "most_limiting_step": "2 I* → I2(g), in the dose and purge of MoI4. Its barrier on the bare face is 5.85 eV. Made ten times faster both ways, it raises the growth a few cycles later from 0.085 to 0.34, the most of 12 tried that pile up no residue. Over the last 20 of 200 more cycles the mean growth is 0.34 with that haste, and 0.085 without."}}, "optB88-vdW": {"outcomes": {"50 °C": "no growth of Mo2N, with solid MoI2 favoured", "75 to 200 °C": "no growth of Mo2N", "225 to 275 °C": "self-limited growth, off the film's composition", "300 to 350 °C": "growth, off the film's composition; the deposit rises steeply with a longer dose of MoI4, to several layers", "375 to 400 °C": "growth, off the film's composition; a dose converts or removes nearly all of the main solid within reach, so the amounts may depend on that assumed depth; the deposit rises steeply with a longer dose of MoI4, to several layers", "425 to 650 °C": "unlimited growth, off the film's composition; a dose converts or removes nearly all of the main solid within reach, so the amounts may depend on that assumed depth"}, "°C": [100, 150, 200, 250, 300, 350, 400], "Mo in a cycle": [0, 0, 0.053, 0.52, 3.6, 11, 29], "N in a cycle": [0, 0, 0.053, 0.52, 3.6, 11, 29], "Mo from the precursor alone": [0, 0, 0, 0.011, 0.14, 1.1, 6.9], "atoms a nm² in a cycle with longer doses of MoI4": {"225 °C": {"times as long": [1, 10, 100], "Mo": [0.18, 1.5, 4.5], "N": [0.18, 1.5, 4.5]}, "250 °C": {"times as long": [1, 10, 100], "Mo": [0.52, 2.9, 13], "N": [0.52, 2.9, 13]}, "275 °C": {"times as long": [1, 10, 100], "Mo": [1.4, 6.3, 28], "N": [1.4, 6.3, 28]}, "300 °C": {"times as long": [1, 10, 100], "Mo": [3.6, 15, 66], "N": [3.6, 15, 66]}, "325 °C": {"times as long": [1, 10, 100], "Mo": [6.8, 27, 160], "N": [6.8, 27, 160]}, "350 °C": {"times as long": [1, 10, 100], "Mo": [11, 48, 380], "N": [11, 48, 380]}, "375 °C": {"times as long": [1, 10, 100], "Mo": [20, 94, 840], "N": [20, 94, 840]}, "400 °C": {"times as long": [1, 10, 100], "Mo": [29, 180, 1800], "N": [29, 180, 1800]}}, "at_200_°C_where_the_cycles_give_no_growth": {"left_on_each_nm2": {"N*": 11, "I*": 5.5}, "most_limiting_step": "2 I* → I2(g), in the dose and purge of MoI4. Its barrier on the bare face is 5.37 eV. Made ten times faster both ways, it raises the growth a few cycles later from 0.053 to 0.22, the most of 10 tried that pile up no residue. Over the last 20 of 200 more cycles the mean growth is 0.22 with that haste, and 0.053 without."}}, "RPBE": {"outcomes": {"50 to 275 °C": "no growth of Mo2N", "300 to 650 °C": "unlimited growth, off the film's composition"}, "°C": [100, 150, 200, 250, 300, 350, 400], "Mo in a cycle": [0, 0, 0, 0.027, 0.33, 2.9, 18], "N in a cycle": [0, 0, 0, 0, 0.018, 0.071, 0.22], "Mo from the precursor alone": [0, 0, 0, 0, 0.12, 1.8, 15], "at_275_°C_where_the_cycles_give_no_growth": {"left_on_each_nm2": {"N*": 5.7, "I*": 5.6}, "most_limiting_step": "2 I* → I2(g), in the dose and purge of MoI4. Its barrier on the bare face is 4.12 eV. Made ten times faster both ways, it raises the growth a few cycles later from 0.1 to 0.86, the most of 15 tried that pile up no residue. Over the last 20 of 200 more cycles the mean growth is 0.74 with that haste, and 0.1 without."}}, "rev-vdW-DF2, if every adsorbate crowds every other": {"50 to 275 °C": "no growth of Mo2N", "300 to 650 °C": "unlimited growth, off the film's composition"}, "rev-vdW-DF2, if a metal atom can join or leave the film with one halogen, as at a kink": {"50 to 225 °C": "no growth of Mo2N", "250 °C": "self-limited growth, off the film's composition", "275 to 300 °C": "growth, off the film's composition; the deposit rises steeply with a longer dose of MoI4, to several layers", "325 °C": "unlimited growth, off the film's composition", "350 to 525 °C": "unlimited growth, off the film's composition; a dose converts or removes nearly all of the main solid within reach, so the amounts may depend on that assumed depth", "550 to 650 °C": "unlimited growth, off the film's composition"}}, "one_simulated_cycle": {"about": "Cycle 4 of rev-vdW-DF2's simulation at 325 °C, on each nm². Only the largest amounts are given.", "doses": [{"dose": "MoI4", "gases_given_off_less_taken_up": {"I2(g)": 11, "MoI4(g)": -5.6, "I(g)": 0.014}, "left_after_its_purge": {"N*": 5.6, "I*": 5.6}, "change_in_solids": {"Mo2N(s)": 4.1, "MoN(s)": -2.6, "Mo(s)": 0.044}}, {"dose": "H2", "gases_given_off_less_taken_up": {}, "left_after_its_purge": {"N*": 5.6, "I*": 5.6}, "change_in_solids": {}}, {"dose": "NH3", "gases_given_off_less_taken_up": {"H2(g)": 8.4, "NH3(g)": -5.6}, "left_after_its_purge": {"N*": 7.1, "I*": 5.6}, "change_in_solids": {"MoN(s)": 8.2, "Mo2N(s)": -4.1, "Mo(s)": -0.044}}]}, "simulated_window_up_to_400_°C": {"rev-vdW-DF2": "none", "r²SCAN+rVV10": "none", "optB88-vdW": "none", "RPBE": "none", "agreement": "No functional has one.", "rev-vdW-DF2, if every adsorbate crowds every other": "none", "rev-vdW-DF2, if the steps whose tops weren't found have no barrier": "none", "rev-vdW-DF2, if a metal atom can join or leave the film with one halogen, as at a kink": "none", "self-limited growth, without the window's other conditions": {"rev-vdW-DF2": "250 °C", "r²SCAN+rVV10": "300 to 350 °C", "optB88-vdW": "225 to 275 °C", "RPBE": "none"}}}